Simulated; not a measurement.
{"formula": "Ta3N5", "space_group": "Cmcm", "property": "phonon-limited carrier mobility", "of": {"carriers": "electrons"}, "method": {"name": "Iterated Boltzmann equation with all phonons and electron–phonon matrix elements in PBEsol at the structure given, dipoles and quadrupoles included, on bands that our own script fitted to HSE06's, without spin–orbit coupling", "program": "ABINIT 10.8.3, and our DFT code for HSE06's bands", "known_error": "It leaves out defects, dopants and two-phonon scattering, and in our tests on ten mobilities it gave 0.7 to 3.2 times the measured value, and typically 1.7 times."}, "notes": ["The conductivity mass is the harmonic mean over three axes.", "Values without an axis are means over directions.", "The remaining notes are on the crystal's structure and ground state.", "The gap in r²SCAN is typically 20 to 30% too narrow, by our tests."], "caution": "Some of these results are doubtful; see the notes after them.", "structure": {"cell": {"a": 3.873, "b": 10.26, "c": 10.296}, "sites": [["Ta", "4c", 0, 0.1968, 0.25], ["Ta", "8f", 0, 0.1334, 0.56], ["N", "4c", 0, 0.7631, 0.25], ["N", "8f", 0, 0.047, 0.1188], ["N", "8f", 0, 0.3079, 0.0741]], "relaxed_in": "r²SCAN", "starting_structure": "a measured one from the Crystallography Open Database"}, "values": {"drift_mobility_300K_cm2_per_V_s": 190, "drift_mobility_by_axis_300K_cm2_per_V_s": {"a": 430, "b": 28, "c": 110}, "weighted_mobility_300K_cm2_per_V_s": 140, "diffusion_coefficient_300K_cm2_per_s": 4.9, "momentum_relaxation_time_300K_fs": 51, "acoustic_branches_share_of_resistance_to_nearest_5_percent": null, "conductivity_mass_300K_in_electron_masses": 0.47, "conductivity_mass_by_axis_300K_in_electron_masses": {"a": 0.21, "b": 3.8, "c": 0.84}, "density_of_states_mass_of_all_valleys_300K_in_electron_masses": 0.81, "effective_density_of_states_300K_1e19_per_cm3": 1.8, "modelled_seebeck_coefficient_at_1e18_per_cm3_300K_microvolt_per_K": -420, "modelled_highest_power_factor_300K_microwatt_per_cm_K2": null, "electronic_permittivity": 8.9, "static_permittivity": 45.0, "highest_phonon_energy_meV": 119}, "ground_state": {"method": "r²SCAN", "program": "our DFT code", "energy_above_hull_meV_per_atom": 0, "magnetic_order": "none"}, "notes_on_the_results": {"notes": ["Along at least one direction, the mobility isn't converged.", "The power factor isn't converged with the carriers' mesh of wavevectors.", "The electrons lie in one valley at the zone-boundary point k = (0, 1, 0) in the cell's reciprocal vectors. The band's next minimum is 0.43 eV further from the gap, in two valleys near k = (0.39, 0, 0) in the cell's reciprocal vectors.", "The acoustic phonons (the three lowest branches) cause about 10% of the resistance, as found by a run with them alone, though its mesh may be too coarse for that to hold.", "The permittivities are PBEsol's, with its gap widened by 1.05 eV, as much as HSE06 widens it between PBEsol's edges. With so large a part from the lattice, this calculation tends to overstate the static permittivity, sometimes twofold or more. 1/ε∞ − 1/ε₀, together with the polar phonons' energy, sets how strongly those of long wavelength scatter. The polar phonons that scatter most may lie below the highest. At shorter wavelengths the scattering keeps more of PBEsol's own screening.", "The Seebeck coefficient and the power factor are from a model with these carriers alone, in which the conductivity is a power of the energy, fitted to the Boltzmann equation's solution. The power factor is the highest within the doping that the model covers, at about 2 × 10¹⁹ per cm³. The model leaves out scattering by dopants, screening by their carriers, and phonon drag. In our tests on 19 samples of seven crystals, within the doping that it covers, the model gave 0.3 to 1.4 times the measured Seebeck coefficients, and typically 0.8 times. It gave 1.2 to 6 times four measured power factors. With a third as many wavevectors the power factor is 107% higher, so it isn't converged. On that mesh the mobility changes the other way, so the difference comes from the model's fitted exponent or the density-of-states mass. The Seebeck coefficient differs by over 10% between the two meshes, so it isn't converged.", "With PBEsol's own bands (conductivity mass 0.43 mₑ) and electronic permittivity (10.8), the mobility would be about 1.3 times as high. With a third as many wavevectors for the carriers, the mobility is 24% lower, so a finer mesh would probably raise it further. That is for the mean. The coarser mesh gives 300 along a, 35 along b and 90 along c, so the mobility isn't converged in at least one direction. That coarser mesh, or one like it, gave the acoustic phonons' share and the values on PBEsol's own bands, which may be far off, so the share isn't among the values.", "The carriers' mesh leaves some of these values rough, and no run was made on a finer one, since it could outlast the time that a run is given here. The run's two meshes differ by a factor of over 1.5 in the power factor, which therefore isn't among the values.", "The power factor comes out at 15 μW/(cm K²)."]}, "run_times": {"this_property": ["ABINIT, PBEsol search for band valleys with its ground state (16 atoms): 32 min on 32 vCPUs (AMD EPYC).", "ABINIT, PBEsol DFPT electron–phonon coupling with its ground state and iterative Boltzmann mobilities (16 atoms, 32-point q-mesh, k-meshes up to 44×44×8 near the band edge): 17 h on 60 vCPUs (AMD EPYC)."]}}